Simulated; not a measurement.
{"formula": "CaZn7O8", "space_group": "P3m1", "property": "Raman spectrum", "method": {"name": "harmonic modes at Γ, from force constants, Born charges and Raman tensors by perturbation theory in r²SCAN, with Placzek's formula for a powder's areas at 532 nm and 300 K, off resonance", "program": "The DFT code, with our own scripts for the modes, their symmetries and their areas", "known_error": "In our tests on 40 insulators, half of 110 measured Raman lines were met within 1.4%, and nine in ten within 7%; the line of largest area was the one that is measured strongest in 8 of 10 crystals (whose spectra we took from memory), and no efficiency was set against a measured one."}, "notes": ["Strongest means of largest area. Widths aren't calculated, and a narrow line may stand taller.", "Only a few kinds of bond are examined in naming a mode's motion, so it may also stretch others.", "Stability away from Γ wasn't calculated.", "The remaining notes are on the crystal's structure and ground state.", "The gap of an oxide of Zn, Cd, In or tetravalent Sn in r²SCAN is often half the real one."], "caution": "Some of these results are doubtful; see the notes after them.", "values": {"lines_allowed_by_symmetry": 26, "strongest_line_cm-1": 532, "strongest_line_percent_of_area": 15, "strongest_line_efficiency_1e-9_per_cm_per_sr": 19, "total_efficiency_1e-9_per_cm_per_sr": 130, "lines": [{"frequency_cm-1": 84, "symmetry": "E", "area_percent_of_strongest": 37, "kinetic_energy_and_motion": "Zn 73%, O 16%"}, {"frequency_cm-1": 96, "symmetry": "E", "area_percent_of_strongest": 83, "kinetic_energy_and_motion": "Zn 75%, O 16%"}, {"frequency_cm-1": 124, "symmetry": "E", "area_percent_of_strongest": 25, "kinetic_energy_and_motion": "Zn 87%"}, {"frequency_cm-1": 132, "symmetry": "A1", "area_percent_of_strongest": 10, "kinetic_energy_and_motion": "Zn 72%, Ca 17%"}, {"frequency_cm-1": 139, "symmetry": "E", "area_percent_of_strongest": 6, "kinetic_energy_and_motion": "Zn 81%"}, {"frequency_cm-1": 171, "symmetry": "E", "area_percent_of_strongest": 10, "kinetic_energy_and_motion": "Zn 87%"}, {"frequency_cm-1": 185, "symmetry": "A1", "area_percent_of_strongest": 4, "kinetic_energy_and_motion": "Zn 54%, Ca 37%"}, {"frequency_cm-1": 225, "symmetry": "A1", "area_percent_of_strongest": 8, "kinetic_energy_and_motion": "Zn 91%"}, {"frequency_cm-1": 230, "symmetry": "E", "area_percent_of_strongest": 2, "kinetic_energy_and_motion": "Zn 94%"}, {"frequency_cm-1": 244, "symmetry": "A1", "area_percent_of_strongest": 3, "kinetic_energy_and_motion": "Zn 99%"}, {"frequency_cm-1": 270, "symmetry": "A1", "area_percent_of_strongest": 86, "kinetic_energy_and_motion": "Zn 78%, Ca 20%"}, {"frequency_cm-1": 276, "symmetry": "E", "area_percent_of_strongest": 14, "kinetic_energy_and_motion": "Zn 66%, Ca 27%"}, {"frequency_cm-1": 362, "symmetry": "A1", "area_percent_of_strongest": 11, "kinetic_energy_and_motion": "O 80%; stretches Zn–O"}, {"frequency_cm-1": 374, "symmetry": "E", "area_percent_of_strongest": 10, "kinetic_energy_and_motion": "O 82%, Zn 18%; stretches Zn–O"}, {"frequency_cm-1": 381, "symmetry": "A1", "area_percent_of_strongest": 85, "kinetic_energy_and_motion": "O 88%"}, {"frequency_cm-1": 406, "symmetry": "E", "area_percent_of_strongest": 15, "kinetic_energy_and_motion": "O 87%; stretches Zn–O"}, {"frequency_cm-1": 425, "symmetry": "E", "area_percent_of_strongest": 18, "kinetic_energy_and_motion": "O 90%; stretches Zn–O"}, {"frequency_cm-1": 440, "symmetry": "E", "area_percent_of_strongest": 10, "kinetic_energy_and_motion": "O 86%; stretches Zn–O"}, {"frequency_cm-1": 454, "symmetry": "A1", "area_percent_of_strongest": 13, "kinetic_energy_and_motion": "O 94%; stretches Zn–O"}, {"frequency_cm-1": 479, "symmetry": "E", "area_percent_of_strongest": 20, "kinetic_energy_and_motion": "O 80%, Ca 17%"}, {"frequency_cm-1": 490, "symmetry": "E", "area_percent_of_strongest": 4, "kinetic_energy_and_motion": "O 92%; stretches Zn–O"}, {"frequency_cm-1": 513, "symmetry": "A1", "area_percent_of_strongest": 8, "kinetic_energy_and_motion": "O 97%; stretches Zn–O"}, {"frequency_cm-1": 520, "symmetry": "E", "area_percent_of_strongest": 3, "kinetic_energy_and_motion": "O 95%; stretches Zn–O"}, {"frequency_cm-1": 532, "symmetry": "A1", "area_percent_of_strongest": 100, "kinetic_energy_and_motion": "O 98%"}, {"frequency_cm-1": 553, "symmetry": "A1", "area_percent_of_strongest": 52, "kinetic_energy_and_motion": "O 96%; stretches Zn–O"}, {"frequency_cm-1": 558, "symmetry": "E", "area_percent_of_strongest": 27, "kinetic_energy_and_motion": "O 96%; stretches Zn–O"}], "optical_modes_by_where_symmetry_allows_them": {"Raman and infrared": "11A1 + 15E", "neither Raman nor infrared": "4A2"}, "mean_electronic_permittivity": 4.16}, "structure": {"cell": {"a": 6.603, "c": 5.249}, "sites": [["Ca", "1a", 0, 0, 0], ["Zn", "1b", "1/3", "2/3", 0.4979], ["Zn", "3d", 0.5001, 0.4999, 0.9969], ["Zn", "3d", 0.8285, 0.1715, 0.5015], ["O", "1a", 0, 0, 0.4311], ["O", "1b", "1/3", "2/3", 0.88], ["O", "3d", 0.4987, 0.5013, 0.3769], ["O", "3d", 0.8196, 0.1804, 0.8735]], "relaxed_in": "r²SCAN", "starting_structure": "a calculated one, made by putting other elements into a structure from the Materials Project or the Crystallography Open Database and relaxing it with the learned potential PET-OMat"}, "ground_state": {"method": "r²SCAN", "program": "dft", "energy_above_hull_meV_per_atom": 39, "magnetic_order": "none"}, "notes_on_the_results": {"notes": ["The line at 270 cm⁻¹ is 86% as strong as the strongest, so a small error could make them change places.", "In the vibration at 532 cm⁻¹, with the largest move of an atom taken as 0.1 Å, the first-order changes of length include −0.07 to +0.08 Å for Zn–O (1.94 to 2.01 Å long, and changing most at 1.96) and −0.09 to 0.00 Å for Ca–O (2.17 to 2.26 Å long, and changing most at 2.17).", "For the three strongest lines, the sites with at least 15% of the kinetic energy are: O4 (54%) and O3 (38%) in the A1 line at 532 cm⁻¹; Zn3 (37%), Zn2 (37%) and Ca (20%) in the A1 line at 270 cm⁻¹; O1 (44%), O2 (24%) and O3 (20%) in the A1 line at 381 cm⁻¹. An element's sites are numbered in the structure's order.", "With a least direct gap of only 1.55 eV in r²SCAN, the Raman strengths are rough, and in our test a gap of 1.2 eV gave ZnO the wrong strongest line. They grow fast as a gap narrows, so any error in the gap shows in them, and a laser of 2.33 eV that is near the real gap, or above it, gives other strengths, by resonance.", "Polar modes are given at their transverse frequencies, with only the Raman area that is scattered within about 15 cm⁻¹ of those. Their longitudinal and oblique waves scatter at other frequencies, up to 586 cm⁻¹, and are left out of the lines, the total and the shares."]}, "run_times": {"this_property": ["r²SCAN DFPT Γ-point phonons, permittivity and Born charges with their ground state (16 atoms, 80 k-points, further k-points of its own for the field's response): 1.7 min on 16 vCPUs (AMD EPYC).", "r²SCAN DFPT Raman tensors and χ⁽²⁾ with their ground state (16 atoms, 80 k-points, 252-point k-mesh for the density and further k-points of its own for the field's response): 4.4 min on 16 vCPUs (AMD EPYC).", "Together these used 97 vCPU-minutes."]}}